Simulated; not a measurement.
{"formula": "RbV2AsO8", "space_group": "P-3", "property": "spin–orbit splittings at the band edges", "method": {"name": "r²SCAN with spin–orbit coupling", "program": "dft", "known_error": "In our tests on 11 semiconductors with no atom heavier than tellurium, r²SCAN's split-off energies were typically 5% under the measured ones (in Carrier and Wei, arXiv:cond-mat/0403409), while its gaps are usually too narrow, and its spin splittings have had only one test against measurement (Sakano et al., arXiv:1205.3005)."}, "notes": ["The bands, and so the gap, were made self-consistent with spin–orbit coupling, with no atom moved.", "The crystal has an inversion, which with time reversal keeps every level twofold, so no band's spins are split.", "Coordinates of k are in the reciprocal axes of the conventional cell.", "The remaining notes are on the crystal's structure and ground state.", "In a chromate or an alkali metal's vanadate, the gap in r²SCAN can be too wide, as four were by 15 to 23% in our tests."], "values": {"r²SCAN_gap_without_the_coupling_eV": 3.03, "r²SCAN_gap_with_the_coupling_eV": 3.02, "valence_top_at": "M", "conduction_bottom_at": "near k = (0.67, −0.33, 0.33)", "valence_spin_splitting_meV": 0, "valence_spin_splitting_coefficient_α_eV_Å": 0, "conduction_spin_splitting_meV": 0, "conduction_spin_splitting_coefficient_α_eV_Å": 0}, "structure": {"cell": {"a": 5.12, "c": 7.9}, "sites": [["Rb", "1a", 0, 0, 0], ["V", "2d", "1/3", "2/3", 0.301], ["As", "1b", 0, 0, 0.5], ["O", "2d", "1/3", "2/3", 0.097], ["O", "6g", 0.0502, 0.308, 0.364]], "relaxed_in": "r²SCAN", "starting_structure": "a calculated one from the Alexandria database"}, "ground_state": {"method": "r²SCAN", "program": "dft", "energy_above_hull_meV_per_atom": 11, "magnetic_order": "none"}, "notes_on_the_results": {"notes": ["Without the coupling, neither edge is a threefold level that lies clear of the other bands, so no split-off energy is given."]}, "run_times": {"this_property": ["r²SCAN+SOC single point with band energies (12 atoms, 75 k-points, with a search for the band edges over many further k-points): 25 s on 16 vCPUs (Intel Xeon)."]}}